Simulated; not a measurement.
{"formula": "CoPd3Zn4", "space_group": "P4/mmm", "property": "magnetic moments under pressure", "method": {"name": "r²SCAN, from cells of slightly less and more volume with the shape and atoms relaxed, at 0 K", "program": "dft", "known_error": "In our tests of r²SCAN on three strongly magnetic metals, the net moment's fall with pressure was within 12% of the measured one in two of them, but three times too small in YFe₂, and in 29 crystals whose d ln m/d ln V was 1 or more, another meta-GGA found no magnetic order in half, and typically differed by a factor of two in the rest."}, "notes": ["The remaining notes are on the crystal's structure and ground state.", "r²SCAN puts the magnetic metals Cr, Fe and Co too low in energy beside many of their compounds, so one that has been made can seem unstable, most of all where that element is among its competing phases.", "r²SCAN can give a metal moments that are too large, or that the real one lacks, and can choose the wrong order."], "values": {"log_moment_slope_with_log_volume": 0.57, "hydrostatic_bulk_modulus_GPa": 153}, "structure": {"cell": {"a": 2.879, "c": 13.052}, "sites": [["Co", "1a", 0, 0, 0], ["Pd", "1b", 0, 0, 0.5], ["Pd", "2g", 0, 0, 0.244], ["Zn", "2h", 0.5, 0.5, 0.1168], ["Zn", "2h", 0.5, 0.5, 0.3718]], "relaxed_in": "r²SCAN", "starting_structure": "a calculated one from the Alexandria database"}, "ground_state": {"method": "r²SCAN", "program": "dft", "energy_above_hull_meV_per_atom": 43, "magnetic_order": "antiferromagnetic"}, "notes_on_the_results": {"notes": ["With 2% less and more volume (steps of 0.02 in ln V), and the shape and atoms relaxed, in the same magnetic order, the pressure changes by +3.23 and −2.91 GPa, which is a bulk modulus of 153 GPa. Each 1% of volume changes a by 0.23% and c by 0.53%.", "The integral of the spin density's size, which is 0.24 μB per atom, changes by −1.19% when squeezed and by +1.09% when stretched, so d ln m/d ln V is 0.57."]}, "run_times": {"this_property": ["r²SCAN relaxation in a fixed cell, 5 runs (16 atoms, 392 k-points, spin-polarised): from 57 s (1 step) to 76 s (3 steps) on 16 vCPUs (Intel Xeon), summing to 5.4 min."]}}